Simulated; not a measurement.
{"formula": "GeV2O6", "space_group": "P-1", "property": "phonon spectrum", "method": {"name": "harmonic phonons by finite displacements in r²SCAN+U", "program": "The DFT code for the forces and phonopy 4.13 for the interpolation, with our own scripts for the force constants and sums", "known_error": "In our tests of r²SCAN on magnetic insulators, mostly with a U, the highest optical frequency at Γ, without any longitudinal shift, was typically 1% from the measured one and at worst 35% (17 crystals), and the entropy, which lacks the spins' part, up to 22% too low (4)."}, "notes": ["The force constants are from frozen waves at 12 distinct wavevectors, on a superlattice that is at least 9 Å across.", "The LO–TO splitting is from Born charges and ε∞ found by perturbation theory with PBEsol+U, on the crystal as relaxed in PBEsol+U, with a U of 2.4 eV on V, so the longitudinal modes and the highest frequency are less sure than the rest.", "The sums over the modes are given whether or not the crystal survives to each temperature, and leave out anharmonicity, thermal expansion and the spins' part.", "An instability between the calculated wavevectors could be missed, as could a weak one to a uniform strain.", "The Debye temperature is that of a Debye spectrum with the same mean frequency, and can lie far from the usual one, which rests on the sound waves.", "The dispersion's lines are in the reciprocal axes of the conventional cell, and run from Γ up to the wave that doubles the primitive cell. A point with * is interpolated, which is least sure for the lowest branches, and can make a real mode imaginary. At ζ = 0 the longitudinal modes have their shift for that direction. On a superlattice under 10 Å across, a low mode with * can be off by half or more, as one was in our test of HfVGe. Here the interpolation may well make the lowest modes too soft.", "Wavevectors q are in the reciprocal axes of the conventional cell.", "The remaining notes are on the crystal's structure and ground state.", "r²SCAN+U can choose the wrong magnetic order, or give one to a crystal that really has none.", "A U can give moments to a compound with one d electron that really has none, as it does the metal SrVO₃, and VO₂, whose ions really pair."], "caution": "Some of these results are doubtful; see the notes after them.", "structure": {"cell": {"a": 2.872, "b": 4.644, "c": 7.082, "alpha": 87, "beta": 80.5, "gamma": 88.59}, "sites": [["Ge", "1a", 0, 0, 0], ["V", "2i", 0.327, 0.4679, 0.3147], ["O", "2i", 0.0678, 0.3112, 0.8108], ["O", "2i", 0.2268, 0.7052, 0.5499], ["O", "2i", 0.4414, 0.1736, 0.1258]], "relaxed_in": "r²SCAN+U (U = 1 eV on V)", "starting_structure": "a calculated one from the Alexandria database"}, "values": {"has_imaginary_modes": false, "highest_frequency_cm-1": 846, "optical_frequencies_at_gamma_cm-1": [134, 160, 179, 250, 264, 273, 294, 313, 327, 343, 351, 420, 430, 448, 456, 490, 519, 530, 573, 609, 642, 650, 744, 843], "frequencies_at_zone_boundary_cm-1": {"q = (0, 0, 1/2)": [49, 107, 108, 149, 172, 180, 186, 222, 270, 307, 318, 363, 377, 418, 425, 439, 465, 479, 511, 519, 534, 601, 638, 638, 666, 815, 842], "q = (0, 1/2, 1/2)": [82, 102, 117, 135, 178, 234, 244, 251, 255, 333, 339, 350, 351, 372, 376, 414, 453, 456, 495, 517, 531, 585, 597, 669, 747, 777, 827], "q = (0, 1/2, 0)": [92, 110, 133, 161, 190, 195, 211, 245, 272, 313, 322, 364, 370, 382, 402, 403, 448, 464, 489, 514, 537, 590, 622, 635, 742, 782, 835], "q = (1/2, 1/2, 1/2)": [130, 177, 183, 215, 222, 250, 271, 286, 301, 334, 376, 379, 406, 413, 435, 472, 480, 510, 523, 555, 599, 613, 624, 664, 686, 744, 775], "q = (1/2, 0, 0)": [130, 186, 188, 214, 229, 256, 297, 306, 325, 326, 372, 379, 385, 387, 457, 470, 496, 514, 532, 554, 582, 608, 618, 675, 723, 744, 755], "q = (1/2, 0, 1/2)": [142, 164, 191, 216, 243, 246, 305, 307, 322, 322, 363, 368, 401, 421, 422, 469, 504, 525, 552, 553, 581, 601, 623, 649, 717, 752, 758], "q = (1/2, 1/2, 0)": [142, 163, 179, 212, 244, 255, 273, 293, 312, 327, 355, 355, 388, 447, 448, 479, 495, 503, 531, 562, 600, 610, 616, 650, 684, 748, 774]}, "dispersion_cm-1": {"(ζ, 0, 0)": {"ζ = 0": [0, 0, 0, 134, 173, 179, 264, 266, 284, 294, 313, 334, 343, 420, 426, 442, 456, 490, 504, 519, 567, 609, 622, 650, 718, 756, 843], "ζ = 1/4": [111, 129, 184, 209, 245, 252, 263, 279, 295, 318, 336, 365, 376, 392, 410, 455, 473, 518, 532, 550, 568, 578, 611, 688, 712, 751, 810], "ζ = 1/2": [130, 186, 188, 214, 229, 256, 297, 306, 325, 326, 372, 379, 385, 387, 457, 470, 496, 514, 532, 554, 582, 608, 618, 675, 723, 744, 755]}, "(0, ζ, 0)": {"ζ = 0": [0, 0, 0, 134, 162, 179, 251, 264, 287, 305, 313, 334, 343, 368, 420, 443, 456, 490, 501, 519, 531, 576, 609, 650, 722, 792, 843], "ζ = 1/4*": [49, 69, 106, 149, 176, 192, 219, 256, 285, 306, 327, 335, 359, 372, 406, 444, 454, 469, 494, 516, 535, 581, 614, 646, 730, 790, 839], "ζ = 1/2": [92, 110, 133, 161, 190, 195, 211, 245, 272, 313, 322, 364, 370, 382, 402, 403, 448, 464, 489, 514, 537, 590, 622, 635, 742, 782, 835]}, "(0, 0, ζ)": {"ζ = 0": [0, 0, 0, 134, 161, 179, 255, 264, 279, 313, 326, 343, 351, 408, 420, 439, 456, 490, 516, 519, 531, 609, 623, 650, 658, 804, 843], "ζ = 1/4*": [32, 58, 94, 138, 150, 180, 225, 255, 278, 294, 328, 359, 363, 412, 424, 439, 459, 485, 513, 519, 533, 604, 630, 645, 663, 809, 843], "ζ = 1/2": [49, 107, 108, 149, 172, 180, 186, 222, 270, 307, 318, 363, 377, 418, 425, 439, 465, 479, 511, 519, 534, 601, 638, 638, 666, 815, 842]}}, "density_of_states": {"bin_width_cm-1": 50, "percent_of_modes": [0, 2, 5, 7, 8, 9, 10, 10, 7, 7, 9, 8, 5, 4, 4, 4, 2]}, "mean_frequency_cm-1": 419, "mean_frequency_by_element_cm-1": {"Ge": 268, "V": 307, "O": 482}, "debye_temperature_of_the_mean_frequency_K": 805, "widest_gap_cm-1": 0, "zero_point_energy_meV_per_atom": 78.0, "vibrational_free_energy_meV_per_atom": {"50 K": 78, "100 K": 77, "200 K": 72, "298 K": 60, "600 K": -11, "1000 K": -158}, "vibrational_entropy_J_per_K_mol_atoms": {"50 K": 0.5, "100 K": 2.5, "200 K": 8.6, "298 K": 14.8, "600 K": 29.1, "1000 K": 41.1}, "isochoric_heat_capacity_J_per_K_mol_atoms": {"50 K": 1.3, "100 K": 5.2, "200 K": 13.0, "298 K": 17.7, "600 K": 22.6, "1000 K": 24.1}, "isochoric_specific_heat_at_298_K_J_per_g_K": 0.588, "mean_on_site_force_constant_N_per_m": {"Ge": 390, "V": 364, "O": 248}, "rms_displacement_along_one_axis_at_298_K_Å": null, "rms_displacement_along_one_axis_at_0_K_Å": null, "rms_displacement_by_axis_at_298_K_Å": null}, "ground_state": {"method": "r²SCAN+U", "program": "dft", "energy_above_hull_meV_per_atom": 61, "magnetic_order": "ferromagnetic", "kind_of_order_is_decided_in_this_method": false}, "notes_on_the_results": {"notes": ["No mode is imaginary at the wavevectors that were calculated. Between them the interpolation dips to 7i cm⁻¹ in a few modes, which is probably its own error.", "The optical frequencies at Γ are without the shift of the longitudinal modes, which takes none above the highest.", "The zone's boundary is listed only where a wave doubles the cell. The softest mode there has 36% of its kinetic energy on V, 34% on Ge and 30% on O, and moves the atoms mostly along b.", "The spectrum has no gap wider than 6 cm⁻¹.", "The displacements are unsettled and may be far off, and the sums at 50 to 200 K are less sure than the rest, since they rest on the longest waves, which the interpolation makes too soft.", "The forces are those of its calculated ferromagnetic order at 0 K.", "The remaining notes are on the crystal's structure and ground state.", "The magnetic order is undecided, since the lowest states are too close to rank with confidence.", "The gap depends on the order: in r²SCAN+U and on the same k-points, another state, with opposed spins and no net moment, has a gap that is 0.18 eV wider."]}, "run_times": {"this_property": ["r²SCAN+U single point, 192 runs (spin-polarised): from 28 s (9 atoms, 768 k-points) to 3.8 min (36 atoms, 192 k-points) on 16 vCPUs (AMD EPYC), summing to 5.5 h.", "PBEsol+U single point, 5 runs (9 atoms, spin-polarised): from 5 s (56 k-points, light settings) to 17 s (416 k-points) on 4 vCPUs, summing to 47 s.", "PBEsol+U single point (9 atoms, 448 k-points, spin-polarised): 8 s on 16 vCPUs (AMD EPYC).", "PBEsol+U search for the lowest filling of the orbitals, 2 runs (9 atoms, 30 k-points, spin-polarised, light settings): 3 to 7 s each on 4 vCPUs (AMD EPYC).", "PBEsol+U relaxation (9 atoms, 200 k-points, spin-polarised, 10 steps): 51 s on 4 vCPUs (Intel Xeon 6975P-C).", "PBEsol+U single point with band energies, 2 runs (9 atoms, 416 k-points, spin-polarised): 17 s (bands at 30 k-points) and 36 s (bands at 680 k-points) on 4 vCPUs (Intel Xeon 6975P-C).", "PBEsol+U DFPT permittivity and Born charges with their ground state (9 atoms, 264 k-points, 288-point k-mesh for the field's response in a reduced basis, 576-point k-mesh for the sum of the electric susceptibility, spin-polarised): 99 s on 16 vCPUs (AMD EPYC).", "phonopy, phonon spectrum and thermal properties from given force constants (9 atoms): 4 s on 4 vCPUs (Intel Xeon).", "phonopy, phonon density of states from given force constants (9 atoms): 2 s on 4 vCPUs (Intel Xeon).", "phonopy, phonon dispersion from given force constants (9 atoms): 2 s on 4 vCPUs (Intel Xeon).", "Together these used 88 vCPU-hours."]}}